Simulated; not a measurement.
{"formula": "C15H18N2O2S", "space_group": "P-1", "property": "point defect", "of": {"defect": "H vacancy", "site_is_one_of": [["H", "2i", 0.0208, -0.0074, 0.3245], ["H", "2i", 0.1147, 0.152, 0.0742], ["H", "2i", 0.0883, 0.2473, 0.4234], ["H", "2i", 0.1723, 0.4987, 0.354], ["H", "2i", 0.1607, 0.907, 0.8477], ["H", "2i", 0.2368, 0.7983, 0.2948], ["H", "2i", 0.2174, 0.0242, 0.2531], ["H", "2i", 0.2797, 0.3178, 0.2527], ["H", "2i", 0.3172, 0.6748, 0.8302], ["H", "2i", 0.3642, 0.0694, 0.71], ["H", "2i", 0.3662, 0.682, 0.4672], ["H", "2i", 0.3754, 0.603, 0.0832], ["H", "2i", 0.3752, 0.4849, 0.2582], ["H", "2i", 0.3602, 0.8228, 0.9184], ["H", "2i", 0.3804, 0.1602, 1.0034], ["H", "2i", 0.3829, 0.3522, 0.9188], ["H", "2i", 0.4485, 0.1394, 0.8523], ["H", "2i", 0.4498, 0.7474, 0.6496]]}, "method": {"name": "DD-RSH-CAM supercell at one k-point, with the atoms held where r²SCAN+rVV10 left them after a search in PBEsol, and corrected for its size", "program": "VASP 6.6.1, with our DFT code for the band gap and the permittivities, and pydefect 0.10.1 for the correction"}, "notes": ["The exact exchange is cut off at 6.8 Å, the radius of a sphere of the supercell's volume, but the nearest images lie only 8.7 Å apart. A bond's or an ion's electrons spread over an Å or two, so they partly exchange with their own copies, which lowers the valence band, and can put a level in DD-RSH-CAM too high in the gap by perhaps 0.2 eV.", "The remaining notes are on the crystal's structure and ground state.", "In a crystal of molecules, the gap in r²SCAN+rVV10 was typically 35 to 45% narrower than by G₀W₀ in our tests."], "caution": "Some of these results are doubtful; see the notes after them.", "structure": {"cell": {"a": 7.909, "b": 7.891, "c": 11.789, "alpha": 86.65, "beta": 80.67, "gamma": 66.58}, "sites": [["C", "2i", 0.0457, 0.2266, 0.0033], ["C", "2i", 0.0592, 0.3771, 0.8206], ["C", "2i", 0.1328, 0.5776, 0.1768], ["C", "2i", 0.1504, 0.2792, 0.912], ["C", "2i", 0.1424, 0.7343, 0.9929], ["C", "2i", 0.1719, 0.9429, 0.3199], ["C", "2i", 0.2175, 0.1887, 0.5674], ["C", "2i", 0.2242, 0.9666, 0.4317], ["C", "2i", 0.2282, 0.6365, 0.084], ["C", "2i", 0.2451, 0.4647, 0.2663], ["C", "2i", 0.2509, 0.7889, 0.8921], ["C", "2i", 0.3229, 0.0396, 0.6331], ["C", "2i", 0.3234, 0.8221, 0.4966], ["C", "2i", 0.3517, 0.2295, 0.9217], ["C", "2i", 0.3714, 0.861, 0.5982], ["H", "2i", 0.0208, -0.0074, 0.3245], ["H", "2i", 0.1147, 0.152, 0.0742], ["H", "2i", 0.0883, 0.2473, 0.4234], ["H", "2i", 0.1723, 0.4987, 0.354], ["H", "2i", 0.1607, 0.907, 0.8477], ["H", "2i", 0.2368, 0.7983, 0.2948], ["H", "2i", 0.2174, 0.0242, 0.2531], ["H", "2i", 0.2797, 0.3178, 0.2527], ["H", "2i", 0.3172, 0.6748, 0.8302], ["H", "2i", 0.3642, 0.0694, 0.71], ["H", "2i", 0.3662, 0.682, 0.4672], ["H", "2i", 0.3754, 0.603, 0.0832], ["H", "2i", 0.3752, 0.4849, 0.2582], ["H", "2i", 0.3602, 0.8228, 0.9184], ["H", "2i", 0.3804, 0.1602, 1.0034], ["H", "2i", 0.3829, 0.3522, 0.9188], ["H", "2i", 0.4485, 0.1394, 0.8523], ["H", "2i", 0.4498, 0.7474, 0.6496], ["O", "2i", 0.0696, 0.653, 0.6915], ["O", "2i", 0.3694, 0.4019, 0.7136], ["N", "2i", 0.1531, 0.3699, 0.5864], ["N", "2i", 0.1719, 0.1418, 0.4698], ["S", "2i", 0.1762, 0.4552, 0.6992]], "relaxed_in": "r²SCAN+rVV10", "starting_structure": "a measured one from the Crystallography Open Database"}, "values": {"stable_charges": null, "transition_levels": null}, "ground_state": {"method": "r²SCAN+rVV10", "program": "our DFT code", "energy_above_hull_meV_per_atom": 171, "magnetic_order": "none"}, "notes_on_the_results": {"notes": ["Charges from +3 to −1 were calculated, in a supercell of 152 atoms whose images lie 8.7 Å apart. There, at one mean-value k-point, away from Γ, VASP relaxed eleven defect structures with PBEsol, and then, with r²SCAN+rVV10, the best at each charge that the defect held. A relaxation stops, often at its first step in the second functional, once it is predicted to gain under 4 meV more in the first or 8 meV in the second, and that gain is counted. One that runs out of steps may have up to 50 meV left. The size correction (after Kumagai and Oba) uses a static permittivity of 3.2 to 3.7 by axis. Of the 18 sites that H has, only three were calculated.", "VASP then ran DD-RSH-CAM on three of the defect's structures and on the perfect cell, with the atoms held. Those are the states that were stable in r²SCAN or might become so, and the hybrid hasn't tested any other charge. The valence-band top is the perfect cell's highest level, moved by r²SCAN's step from its k-point to the true top, and the gap of 5.7 eV is DD-RSH-CAM's by our DFT code. DD-RSH-CAM's share of exact exchange falls from 100% at short range to 35% at long range, which is the inverse of the crystal's electronic permittivity, and is half way between at 0.4 Å.", "Its levels in DD-RSH-CAM aren't settled, since the exact exchange reaches too far for a supercell of this shape.", "Counting from the valence-band top, the study from r²SCAN+rVV10's energies, in HSE06's gap of 3.9 eV, has (+1/0) at 0.93 eV; (0/−1) at 3.10 eV. That puts (+1/0) 3.02 eV and (0/−1) 0.85 eV below HSE06's conduction-band bottom.", "These further numbers aren't settled. By DD-RSH-CAM's own states, at +1, 0 and −1, (+1/0) lies 2.00 eV above the valence-band top, and (0/−1) lies 1.45 eV below the conduction-band bottom."], "on_the_method": {"known_error": "This sort of defect wasn't checked systematically, but donors' levels deeper than 0.1 eV were 0.4 eV from measured ones on average, and anion vacancies' 0.2 eV."}}, "run_times": {"this_property": ["Our DFT code, r²SCAN DFPT permittivity and Born charges with their ground state (76 atoms, 18 k-points, further k-points of its own for the field's response): 30 s on 16 vCPUs (AMD EPYC).", "Our DFT code, RPA@r²SCAN dielectric matrix at one q-point with its ground state (76 atoms, 1 k-point, 2,779 empty bands, 100 eV screening cutoff): 4.4 min on 16 vCPUs (Intel Xeon).", "Our DFT code, DD-RSH-CAM single point (76 atoms, 12 k-points): 3.2 min on 32 vCPUs (AMD EPYC).", "Our DFT code, DD-RSH-CAM's screened stand-in single point with band energies (76 atoms, 12 k-points, bands at 1 k-point): 6.5 min on 32 vCPUs (Intel Xeon).", "Our DFT code, r²SCAN single point, 2 runs (76 atoms): 17 s (18 k-points) and 33 s (75 k-points) on 16 vCPUs (Intel Xeon).", "Our DFT code, r²SCAN single point with band energies, 3 runs (76 atoms): from 13 s (18 k-points, bands at 45 k-points) to 30 s (18 k-points, bands at 96 k-points) on 16 vCPUs, summing to 67 s.", "Our DFT code, HSE06 single point with band energies (76 atoms, 12 k-points, bands at 1 k-point): 4.8 min on 32 vCPUs (Intel Xeon).", "Our DFT code, r²SCAN DFPT Γ-point phonons, permittivity and Born charges with their ground state (76 atoms, 18 k-points, further k-points of its own for the field's response): 4.6 min on 16 vCPUs (AMD EPYC).", "pydefect, finite-size charge corrections, 11 runs: 2 to 4 s each on 4 vCPUs, summing to 29 s.", "Its runs, timed or not, include those on the perfect crystal, and the semilocal search for the defect's structures."]}}